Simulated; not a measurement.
{"formula": "LaTi2Al20", "space_group": "Fd-3m", "property": "sound speeds, the Debye temperature, and rough estimates of the thermal conductivity", "method": {"name": "Christoffel's equation for sound, starting from the crystal as relaxed in optB86b-vdW", "program": "VASP 6.6.1", "run_in": "optB86b-vdW", "by_quantity": ["Debye temperature, longitudinal speed of sound, transverse speed of sound: optB86b-vdW, from the elastic constants"], "in_general": "The elastic constants, from strained cells in the ground state's own method, give the speeds and the Debye temperature. Cahill's model gives the conductivity of a glass, and Slack's formula a rough one for the crystal, with no scattering calculated and the anharmonicity guessed from Poisson's ratio. In our test on 51 measured crystals, with r²SCAN's elastic constants, Slack's was typically off by a factor of 2.6, either way. The ground state's own program gives the stresses. Our own scripts fit the elastic constants to them, and apply the published formulas."}, "values": {"longitudinal_sound_speed_of_a_polycrystal_in_km/s": 7.21, "shear_sound_speed_of_a_polycrystal_in_km/s": 4.38, "Debye_mean_of_the_sound_speeds_in_km/s": 4.84, "highest_sound_speed_in_any_direction_in_km/s": 7.37, "lowest_sound_speed_in_any_direction_in_km/s": 4.11, "acoustic_impedance_of_a_polycrystal_in_MRayl": 23.3, "Debye_temperature_from_the_elastic_constants_in_K": 557, "least_lattice_thermal_conductivity_at_300_K_by_Cahill's_model_in_W/(m_K)": 1.1, "lattice_thermal_conductivity_at_300_K_by_Slack's_formula_in_W/(m_K)": null}, "structure": {"origin_choice": 2, "cell": {"a": 14.715}, "sites": [["La", "8a", 0.125, 0.125, 0.125], ["Ti", "16d", 0.5, 0.5, 0.5], ["Al", "16c", 0, 0, 0], ["Al", "48f", 0.4865, 0.125, 0.125], ["Al", "96g", 0.059, 0.059, 0.3253]], "relaxed_in": "optB86b-vdW", "starting_structure": "a measured one from the Crystallography Open Database"}, "notes_on_the_results": {"notes": ["Sound, from the elastic constants by VASP's optB86b-vdW: in a polycrystal 7.21 km/s lengthwise and 4.38 in shear, from a bulk modulus of 85.2 GPa, a shear modulus of 62.0 GPa and a density of 3.23 g/cm³. Its acoustic impedance is 23.3 MRayl.", "The three waves' speeds in km/s are 7.00, 4.57 and 4.57 along a. Over all directions they range from 4.11 to 7.37.", "Debye temperature: 557 K, from a mean speed of 4.84 km/s, which is over the single crystal's directions and weights the slowest waves most.", "Cahill's model gives 1.10 W/(m K) at 300 K for the conductivity that its lattice would have as a glass, which is roughly the least that it could have.", "In optB86b-vdW it is a metal, whose electrons carry and scatter heat, so Slack's estimate is left out."]}, "run_times": {"this_calculation": ["The learned potential PET-OMat, finite-difference Hessian to precondition DFT's relaxation, 2 runs (46 atoms): 11 to 12 s each on 4 vCPUs (Intel Xeon).", "VASP, optB86b-vdW relaxation in a fixed cell for the elastic constants, 2 runs (46 atoms, 6×6×6 k-mesh, 3 steps): 28 to 39 min each on 32 vCPUs.", "Together these used 36 vCPU-hours."]}}